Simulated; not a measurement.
{"material": "amorphous SiO₂/largely crystalline HfO₂ with an oxide layer of 75% Al and 25% Y", "family": "dipole layers between amorphous silica and largely crystalline hafnia", "design": {"dopant": "Al", "codopant": "Y", "share": 25}, "added_cations_1e14_per_cm2": {"Al": 5.44, "Y": 1.81}, "method": "Learned potentials made this structure. NEP89 quenched the two films, and PET-MAD relaxed them, and then, with every mass set to 25 u, melted the middle of the stack at 5000 K, held it at 3200 K for 4.5 ps, cooled it to 1400 K in 9 ps and then to 100 K, and relaxed it. r²SCAN at 500 eV (PAW, Γ point, dipole correction) then relaxed it for up to 12 steps, towards 0.12 eV/Å. Atoms tagged 0 stayed where the potentials put them, and those tagged 2 moved as one body. The undoped stacks' and crystalline oxides' values were calculated beforehand in the DFT code, with the same PAW files. A threshold shift is the vacuum step of a blank, which is the same stack with a layer of HfO₂, less this stack's.", "check_against_measurements": "This method missed its check: for six elements, differences between mean shifts were 0.32 V off, where 0.25 was allowed and predicting no change gives 0.44. That supports a large change's direction, and not its size. The other quantities are unchecked. Measured with Al alone, in other stacks: +40 mV for each 10¹⁴/cm² (Suarez-Segovia et al., IEEE Electron Device Letters), and +0.12 V for 0.56 nm of its oxide (Zheng et al., IEEE Transactions on Electron Devices, 2022). Measured with Y alone, in other stacks: −0.14 V for 0.1 nm of its oxide, and −0.22 V for 0.7 nm (Zheng et al., IEEE Transactions on Electron Devices, 2022).", "limits": "There is no silicon channel, gate metal or fixed charge, and the layer was put at the interface by hand. The potentials have no explicit long-range electrostatics. PET-MAD's energies favour large dipoles more than r²SCAN's do, so it probably exaggerates differences between layers. The slab's free faces can set its gap. The melt's height is fixed by an assumed volume for each oxide, which the added thickness mostly repeats.", "note": "This is one small glass. Its step scatters from glass to glass by 0.6 to 1.2 V, depending on the layer, so only the mean of many is a prediction. A state's shares are as the DFT code divides it among the atoms, and another division would give other shares.", "zero_of_the_shifts": "The blank only adds HfO₂ to HfO₂, which should shift nothing, yet its vacuum step lies 0.26 ± 0.05 V from that of the stack with no layer, for an unknown cause. So the zero of these shifts is unsure by about that much, and those from the blank were mostly more negative than the measured ones. This layer's mean shift is negative from the blank and positive from the stack with no layer, so the calculation doesn't show which way it moves a threshold.", "threshold_shift_of_all_cells_V": {"mean": -0.074, "standard_error": 0.081, "cells": 128, "mean_from_the_stack_with_no_layer": 0.19}, "r2SCAN": {"vacuum_step_hafnia_less_silica_eV": -1.232, "slab_gap_eV": 4.443, "highest_filled_state_shares": {"O": 0.95, "Si": 0.0, "Hf": 0.04, "Al": 0.0, "Y": 0.0}, "lowest_empty_state_shares": {"O": 0.4, "Si": 0.0, "Hf": 0.6, "Al": 0.0, "Y": 0.0}, "threshold_shift_V": -0.318, "largest_force_left_eV_per_angstrom": 0.07, "dopants": {"Al": {"effective_coordination_number": 3.93, "oxygen_bond_angstrom": 1.761, "share_of_its_oxygens_on_Si": 0.47, "share_of_its_oxygens_on_Hf": 0.47}, "Y": {"effective_coordination_number": 6.57, "oxygen_bond_angstrom": 2.346, "share_of_its_oxygens_on_Si": 0.33, "share_of_its_oxygens_on_Hf": 0.8}}, "Si_O_Si_bridges": 42, "oxygens_on_one_Si": 12, "O_O_bonds": 0}, "structure_from_the_learned_potentials": {"cell_angstrom": [10.5, 10.5, 29.0], "elements": "O O Si O O O O O O O Si O O O Si Si O O Si Si O O Si Si O O Si O Si Si O Si Si Si Si Si O Si Si O Si O Si O O O O O Si O O O O O O Si O O O O O O O Si O O Si O O O O O Hf O O Hf O O O O O Hf Hf Hf O Hf O O O O Hf O O O Hf O O Hf Hf O O O O O O O Hf O O O Hf Hf Hf O O O O O O O O Hf O O O Hf Hf Hf O Hf O Hf O O Hf O O O O Hf Hf Hf O O O Al Y O O O O Al Al Al O Al Al O O O O Y O O", "tags": "01011101001011010000100101111100011100000000010100001111011111011111100021121221221111222221221111221121121221112112212122112112122221121122122111111111111111111111", "positions_angstrom": [[8.918, 8.432, 8.546], [0.446, 1.344, 14.124], [9.775, 1.052, 7.312], [8.942, 10.09, 10.806], [8.85, 7.511, 10.96], [5.478, 2.326, 13.153], [4.837, 8.443, 8.144], [0.484, 6.923, 12.622], [6.283, 1.078, 8.76], [0.777, 1.049, 6.725], [4.929, 0.916, 12.509], [5.702, 6.305, 5.716], [2.809, 8.129, 13.497], [4.688, 6.484, 10.093], [7.134, 6.383, 6.588], [2.02, 6.756, 13.201], [3.78, 4.45, 5.461], [2.109, 9.531, 5.6], [1.842, 8.138, 6.442], [5.511, 2.351, 8.114], [8.869, 10.08, 16.482], [2.535, 3.349, 7.414], [4.111, 5.93, 6.112], [8.677, 3.804, 10.737], [6.579, 3.515, 7.892], [0.427, 9.07, 15.176], [1.942, 1.684, 11.465], [4.746, 4.433, 11.77], [9.878, 8.803, 16.337], [8.387, 8.76, 10.051], [4.159, 5.885, 7.735], [8.142, 3.76, 7.614], [2.794, 3.078, 8.984], [0.993, 2.839, 13.963], [3.739, 5.356, 10.873], [9.5, 6.505, 12.092], [8.94, 2.442, 7.013], [2.239, 0.499, 6.298], [9.228, 8.556, 6.956], [8.087, 7.658, 6.186], [5.133, 6.892, 8.579], [8.111, 5.044, 6.588], [3.501, 2.99, 6.15], [4.367, 2.756, 9.183], [4.866, 2.257, 6.64], [0.742, 0.592, 11.363], [2.849, 6.98, 5.793], [7.192, 3.73, 11.408], [3.508, 9.333, 8.473], [3.264, 0.193, 7.579], [6.653, 6.576, 8.13], [2.259, 8.384, 8.01], [6.781, 9.119, 9.895], [2.794, 6.057, 11.952], [1.504, 2.954, 12.417], [5.798, 10.425, 9.867], [0.204, 7.961, 6.498], [2.79, 4.51, 9.842], [9.303, 2.328, 11.041], [2.853, 0.123, 14.645], [5.915, 0.708, 11.259], [6.684, 10.41, 17.792], [8.663, 4.085, 9.124], [9.857, 0.887, 10.541], [4.175, 10.007, 9.814], [9.525, 4.996, 11.431], [6.007, 3.76, 12.51], [1.939, 2.073, 9.866], [2.064, 5.875, 14.589], [9.102, 10.183, 6.703], [2.8, 1.732, 5.368], [9.939, 0.973, 8.932], [10.195, 8.026, 23.206], [5.053, 7.979, 19.824], [1.257, 2.801, 19.628], [6.694, 2.778, 23.208], [1.407, 5.311, 19.924], [1.447, 4.071, 23.58], [3.194, 1.303, 21.819], [4.839, 4.775, 19.916], [10.193, 9.277, 21.622], [3.194, 2.777, 23.206], [4.951, 0.968, 18.149], [10.173, 9.248, 19.535], [10.265, 0.457, 18.4], [8.206, 6.415, 17.789], [8.445, 1.632, 23.632], [3.194, 6.554, 21.821], [6.696, 6.553, 21.82], [8.443, 9.321, 23.58], [8.445, 5.44, 22.108], [8.372, 10.383, 19.946], [10.195, 6.555, 21.817], [1.443, 1.63, 23.631], [1.676, 1.168, 18.506], [6.276, 2.534, 18.238], [1.656, 1.15, 16.503], [10.073, 3.952, 19.344], [3.195, 8.027, 23.208], [4.944, 1.631, 23.632], [1.542, 10.369, 20.038], [6.554, 7.834, 17.683], [10.194, 1.304, 21.82], [4.427, 5.028, 16.02], [6.529, 5.222, 17.839], [4.945, 6.881, 23.632], [4.961, 6.847, 16.783], [6.694, 9.276, 21.624], [10.194, 4.028, 21.626], [8.558, 7.926, 19.217], [6.727, 9.037, 19.479], [8.47, 1.314, 17.932], [6.696, 8.026, 23.207], [1.436, 7.899, 19.789], [0.261, 8.359, 17.655], [4.94, 4.071, 23.581], [8.441, 4.073, 23.582], [3.256, 7.306, 17.927], [6.695, 1.304, 21.82], [5.109, 0.057, 19.971], [8.447, 6.88, 23.632], [4.944, 0.19, 22.107], [8.347, 5.252, 19.847], [2.27, 4.799, 17.508], [3.194, 4.027, 21.622], [2.989, 4.057, 19.432], [6.726, 4.018, 19.52], [1.443, 0.191, 22.105], [3.503, 2.32, 18.653], [4.944, 5.441, 22.108], [4.944, 9.321, 23.581], [8.443, 0.192, 22.107], [6.694, 4.026, 21.624], [4.722, 1.745, 16.194], [3.301, 8.824, 19.555], [1.442, 9.321, 23.578], [9.98, 2.962, 17.528], [10.08, 5.608, 18.003], [3.195, 9.275, 21.623], [10.195, 2.777, 23.208], [1.36, 6.606, 18.266], [1.444, 5.441, 22.108], [1.443, 6.88, 23.632], [8.486, 6.552, 13.326], [4.65, 8.61, 15.786], [9.318, 3.5, 15.964], [6.922, 9.035, 15.822], [6.421, 6.89, 15.295], [10.415, 3.805, 14.64], [3.368, 1.142, 12.023], [8.242, 4.925, 15.938], [7.555, 5.809, 14.519], [1.138, 0.112, 15.071], [2.707, 4.742, 15.725], [5.143, 10.159, 13.517], [3.856, 9.213, 14.306], [3.13, 1.587, 15.574], [2.446, 3.113, 14.897], [8.012, 2.252, 16.143], [6.543, 4.456, 13.897], [8.451, 2.701, 19.522], [6.164, 3.528, 16.077], [8.797, 7.601, 16.157], [3.278, 10.247, 18.099]]}, "structure_after_r2SCAN": {"cell_angstrom": [10.5, 10.5, 29.0], "elements": "O O Si O O O O O O O Si O O O Si Si O O Si Si O O Si Si O O Si O Si Si O Si Si Si Si Si O Si Si O Si O Si O O O O O Si O O O O O O Si O O O O O O O Si O O Si O O O O O Hf O O Hf O O O O O Hf Hf Hf O Hf O O O O Hf O O O Hf O O Hf Hf O O O O O O O Hf O O O Hf Hf Hf O O O O O O O O Hf O O O Hf Hf Hf O Hf O Hf O O Hf O O O O Hf Hf Hf O O O Al Y O O O O Al Al Al O Al Al O O O O Y O O", "tags": "01011101001011010000100101111100011100000000010100001111011111011111100021121221221111222221221111221121121221112112212122112112122221121122122111111111111111111111", "positions_angstrom": [[8.918, 8.432, 8.546], [-0.269, 1.545, 13.766], [9.775, 1.052, 7.312], [8.904, 10.015, 10.791], [8.501, 7.396, 10.817], [5.346, 2.434, 13.131], [4.837, 8.443, 8.144], [0.182, 7.007, 12.283], [6.283, 1.078, 8.76], [0.777, 1.049, 6.725], [4.74, 1.048, 12.485], [5.702, 6.305, 5.716], [2.38, 8.306, 13.132], [4.623, 6.516, 10.081], [7.134, 6.383, 6.588], [1.674, 6.885, 12.917], [3.78, 4.45, 5.461], [2.109, 9.531, 5.6], [1.842, 8.138, 6.442], [5.511, 2.351, 8.114], [8.121, 10.218, 16.073], [2.535, 3.349, 7.414], [4.111, 5.93, 6.112], [8.507, 3.744, 10.705], [6.579, 3.515, 7.892], [-0.33, 9.215, 14.723], [1.768, 1.786, 11.393], [4.501, 4.413, 11.652], [9.128, 8.947, 15.9], [8.275, 8.742, 9.997], [4.159, 5.885, 7.735], [8.142, 3.76, 7.614], [2.794, 3.078, 8.984], [0.371, 3.008, 13.674], [3.581, 5.42, 10.779], [9.186, 6.491, 11.987], [8.94, 2.442, 7.013], [2.239, 0.499, 6.298], [9.228, 8.556, 6.956], [8.087, 7.658, 6.186], [5.133, 6.892, 8.579], [8.111, 5.044, 6.588], [3.501, 2.99, 6.15], [4.367, 2.756, 9.183], [4.866, 2.257, 6.64], [0.659, 0.604, 11.326], [2.849, 6.98, 5.793], [6.963, 3.678, 11.234], [3.508, 9.333, 8.473], [3.264, 0.193, 7.579], [6.653, 6.576, 8.13], [2.259, 8.384, 8.01], [6.7, 9.171, 9.869], [2.583, 6.136, 11.796], [1.151, 3.058, 12.224], [5.729, 10.47, 9.883], [0.204, 7.961, 6.498], [2.693, 4.541, 9.743], [9.1, 2.257, 11.012], [2.163, 0.276, 14.23], [5.788, 0.717, 11.308], [5.938, 10.615, 17.399], [8.663, 4.085, 9.124], [9.757, 0.852, 10.524], [4.12, 10.02, 9.826], [9.265, 4.931, 11.486], [5.813, 3.837, 12.353], [1.872, 2.084, 9.794], [1.587, 6.081, 14.329], [9.102, 10.183, 6.703], [2.8, 1.732, 5.368], [9.939, 0.973, 8.932], [9.423, 8.224, 22.8], [4.306, 8.188, 19.404], [0.535, 2.988, 19.313], [5.922, 2.976, 22.802], [0.683, 5.517, 19.54], [0.676, 4.269, 23.174], [2.423, 1.5, 21.412], [4.082, 4.958, 19.522], [9.421, 9.475, 21.216], [2.423, 2.974, 22.8], [4.192, 1.168, 17.759], [9.436, 9.424, 19.134], [9.499, 0.611, 18.003], [7.495, 6.596, 17.486], [7.673, 1.83, 23.226], [2.423, 6.751, 21.414], [5.924, 6.75, 21.414], [7.671, 9.519, 23.174], [7.673, 5.638, 21.701], [7.603, 10.608, 19.544], [9.424, 6.753, 21.41], [0.672, 1.828, 23.224], [0.877, 1.395, 18.093], [5.5, 2.736, 17.842], [0.903, 1.214, 16.089], [9.366, 4.148, 18.968], [2.423, 8.224, 22.801], [4.172, 1.828, 23.226], [0.785, 10.593, 19.626], [5.877, 8.021, 17.321], [9.422, 1.502, 21.414], [3.804, 5.117, 15.73], [5.784, 5.458, 17.486], [4.173, 7.078, 23.226], [4.306, 6.976, 16.478], [5.922, 9.474, 21.218], [9.422, 4.225, 21.22], [7.829, 8.138, 18.889], [5.984, 9.238, 19.075], [7.722, 1.459, 17.568], [5.924, 8.223, 22.801], [0.677, 8.115, 19.389], [-0.498, 8.527, 17.233], [4.169, 4.269, 23.175], [7.669, 4.27, 23.176], [2.541, 7.486, 17.557], [5.923, 1.501, 21.414], [4.324, 0.255, 19.573], [7.675, 7.078, 23.226], [4.173, 0.388, 21.701], [7.593, 5.452, 19.461], [1.554, 4.995, 17.16], [2.422, 4.224, 21.216], [2.238, 4.233, 19.046], [5.965, 4.221, 19.109], [0.672, 0.389, 21.699], [2.714, 2.541, 18.134], [4.172, 5.639, 21.702], [4.172, 9.518, 23.174], [7.671, 0.39, 21.701], [5.922, 4.223, 21.218], [4.033, 1.844, 15.779], [2.555, 9.043, 19.144], [0.671, 9.519, 23.172], [9.44, 3.108, 17.182], [9.381, 5.805, 17.678], [2.423, 9.473, 21.217], [9.423, 2.974, 22.802], [0.644, 6.816, 17.878], [0.672, 5.639, 21.702], [0.672, 7.078, 23.226], [8.216, 6.653, 13.232], [3.939, 8.771, 15.558], [8.715, 3.689, 15.667], [6.159, 9.242, 15.411], [5.724, 7.058, 14.92], [9.793, 4.007, 14.311], [3.228, 1.37, 11.965], [7.65, 5.116, 15.778], [7.104, 6.1, 14.378], [0.42, 0.239, 14.622], [2.092, 4.877, 15.446], [4.752, 10.305, 13.543], [3.26, 9.409, 14.071], [2.41, 1.689, 15.259], [1.767, 3.256, 14.678], [7.391, 2.458, 15.81], [6.245, 4.673, 13.661], [7.711, 2.929, 19.057], [5.501, 3.629, 15.637], [8.054, 7.731, 15.75], [2.51, 10.463, 17.698]]}, "run_times": ["melt and quench of 2 cells with the learned potential PET-MAD, 64 runs (164 atoms): 2,008 to 5,995 s each on 4 vCPUs (AMD EPYC, Intel Xeon).", "r²SCAN relaxation, 128 runs (164 atoms): 88 to 833 s each on 16 vCPUs (AMD EPYC, Intel Xeon).", "HSE06 single point, 4 runs (164 atoms): 411 to 614 s each on 16 vCPUs (AMD EPYC)."]}